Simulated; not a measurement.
{"formula": "Sc5Sn3", "space_group": "P6_3/mcm", "property": "relaxed structure and ground state", "method": {"name": "BEEF-vdW", "program": "VASP 6.6.1", "in_general": "The crystal is relaxed with density functional theory in VASP, a plane-wave PAW code, using BEEF-vdW, a nonlocal van der Waals functional that was trained on molecules, solids and surfaces, with spin. DFT starts from a learned potential's guess (PET-MAD or PET-OMat) where that lies near the starting structure, and from the starting structure too where the guess goes far. A few collinear magnetic orders are tried wherever a moment survives, and the relaxation keeps the starting symmetry unless such an order lowers it. All this is at 0 K, for perfectly ordered crystals, without zero-point energy, spin–orbit coupling or a Hubbard U. VASP gives the energies, forces and stresses, and our own optimiser moves the atoms and the cell, with the stress corrected for the finite cutoff."}, "values": {"volume_Å3_per_atom": 23.64, "density_g_per_cm3": 5.1, "formation_energy_eV_per_atom": -0.637, "band_gap_eV": 0.0, "magnetic_order": "none"}, "structure": {"cell": {"a": 8.468, "c": 6.091}, "sites": [["Sc", "4d", "1/3", "2/3", 0], ["Sc", "6g", 0.2353, 0, 0.25], ["Sn", "6g", 0.605, 0, 0.25]], "relaxed_in": "BEEF-vdW", "starting_structure": "a measured one from the Crystallography Open Database", "before_relaxation": {"space_group": "P6_3/mcm", "cell": {"a": 8.35, "c": 6.055}, "sites": [["Sc", "4d", "1/3", "2/3", 0], ["Sc", "6g", 0.2376, 0, 0.25], ["Sn", "6g", 0.6049, 0, 0.25]]}}, "measured": ["Measured at an unlisted temperature: a = 8.350 Å and c = 6.055 Å (Derkach et al., Zeitschrift für Kristallographie - New Crystal Structures 212, 290, 1997; COD 8104090). The relaxed volume is 3.5% larger. In the measured cell, the relaxed fractional coordinates put every atom within 0.02 Å of its measured place."], "notes_on_the_results": {"notes": ["Relaxed Sc₅Sn₃: space group P6_3/mcm, 16 atoms in the primitive cell, 23.64 Å³ per atom, 5.10 g/cm³", "Neighbours: Sc1 has 6 Sn at 3.01 Å and 8 Sc (2 at 3.05 and 6 at 3.65 Å). Sc2 has 5 Sn (2 at 2.91, 1 at 3.13 and 2 at 3.33 Å) and 10 Sc (2 at 3.45, 4 at 3.64 and 4 at 3.65 Å). Sn has 9 Sc at 2.91 to 3.33 Å and 2 Sn at 3.53 Å.", "Formation energy: −0.637 eV per atom, from hcp Sc (space group P6_3/mmc, ferromagnetic in BEEF-vdW, unlike the real metal) and grey Sn (space group Fd-3m).", "Magnetism: no moments. No lower state came from starting with parallel spins.", "Band gap (BEEF-vdW): none, so it is a metal. The density of states at the Fermi level, averaged over about 0.1 eV, is 0.69 per eV per atom."]}, "run_times": {"this_calculation": ["VASP, BEEF-vdW single point, 4 runs (16 atoms): from 1.7 min (3×3×3 k-mesh, spin-polarised, light settings) to 6.2 min (175 k-points) on 32 vCPUs (AMD EPYC), summing to 13 min.", "The learned potential PET-OMat, finite-difference Hessian to precondition DFT's relaxation (16 atoms): 10 s on 4 vCPUs (AMD EPYC).", "VASP, BEEF-vdW relaxation (16 atoms, 80 k-points, 4 steps): 8.2 min on 32 vCPUs (AMD EPYC).", "VASP, BEEF-vdW single point with band energies (16 atoms, 175 k-points, bands at 64 k-points): 15 min on 32 vCPUs (AMD EPYC).", "Together these used 20 vCPU-hours."]}}